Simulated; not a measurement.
{"formula": "CaTi2O5", "space_group": "Pbam", "property": "point defect", "of": {"defect": "interstitial Ca"}, "method": {"name": "r²SCAN supercell at one k-point, searched from several starting structures in PBEsol, relaxed in VASP, given its energies by single points in our DFT code, corrected for its size, and set against HSE06's band edges", "program": "VASP 6.6.1 for the supercells' structures, with our DFT code for their energies, our DFT code for the band edges and the permittivity, and pydefect 0.10.1 for the correction", "known_error": "This sort of defect wasn't checked systematically, but donors' levels deeper than 0.1 eV were 0.4 eV from measured ones on average, and anion vacancies' 0.6 eV; formation energies were 0.5 eV off for Schottky and Frenkel pairs, nearly all in halides, and a like calculation of neutral oxygen vacancies was 0.8 eV off. All those tests but the oxygen vacancies' had VASP's energies for the supercells, and not our DFT code's. The cells weren't relaxed again in our DFT code, which would usually change the energies only slightly. A capture's relaxation and emission peak are more sensitive to that."}, "notes": ["Charges from +2 to 0 were calculated, in a supercell of 64 atoms whose images lie 9.6 Å apart. There, at one mean-value k-point, away from Γ, VASP relaxed six defect structures with PBEsol, and then, with r²SCAN, the best at each charge that the defect held. A relaxation stops, often at its first step in the second functional, once it is predicted to gain under 4 meV more in the first or 8 meV in the second, and that gain is counted. One that runs out of steps may have up to 50 meV left. The size correction (after Kumagai and Oba) uses a static permittivity of 15 to 44 by axis.", "Only its likeliest places were calculated, so a lower one may have been missed. Only the nearest neighbours are listed, so longer bonds may be left out. In such a compound of Ti, HSE06's gap may be too wide as well as too narrow, and the levels' depths err with it. The edges' error also passes into the formation energies of charged states, and of those with a shallow or localised carrier.", "The remaining notes are on the crystal's structure and ground state.", "In a wide-gap oxide of Ti, V, Nb, Ta, Mo or W, the gap in r²SCAN is typically 0 to 15% below the measured edge of absorption, by our tests."], "caution": "Some of these results are doubtful; see the notes after them.", "structure": {"cell": {"a": 7.559, "b": 8.531, "c": 5.854}, "sites": [["Ca", "4g", 0.1362, 0.3353, 0], ["Ti", "4e", 0, 0, 0.2407], ["Ti", "4h", 0.1152, 0.6424, 0.5], ["O", "4f", 0, 0.5, 0.2871], ["O", "4g", 0.1566, 0.0564, 0], ["O", "4h", 0.1585, 0.0742, 0.5], ["O", "8i", 0.1046, 0.7946, 0.2606]], "relaxed_in": "r²SCAN", "starting_structure": "a guess, made by putting other elements into another crystal's structure, and relaxing or resizing it with learned potentials"}, "values": {"host_band_gap_eV": 4.29, "stable_charges": [2, 1, 0], "further_charges_may_be_stable": true, "transition_levels": [{"charges": "+2/+1", "above_valence_band_eV": 3.6, "below_conduction_band_eV": 0.69, "kind": "electron localised at the defect"}, {"charges": "+1/0", "above_valence_band_eV": null, "below_conduction_band_eV": null}], "formation_energy_with_fermi_level_at_valence_band_top_eV": {"+2": -3.79, "+1": -0.19, "0": null}, "formation_energy_with_fermi_level_in_mid_gap_eV": 0.5, "growth_for_these_energies": {"favours_the_defect": "most", "chemical_potentials_from_elements_at_0_K_eV": {"Ca": -2.98}, "in_equilibrium_with": ["solid CaTiO₃ from the Materials Project", "solid Ti₄O₇ from the Materials Project"]}, "opposite_growth": {"chemical_potentials_from_elements_at_0_K_eV": {"Ca": -6.21}, "in_equilibrium_with": ["O₂ gas at 1000 K and 1 bar", "solid TiO₂ from the Materials Project"], "adds_to_formation_energy_eV": 3.23}, "unpaired_electrons": {"+2": 0, "+1": 1}, "capture_of_a_carrier": {"charge_before": 1, "captures": "hole", "zero_phonon_line_eV": 3.6, "relaxation_energy_eV": 0.63, "mean_phonon_energy_meV": 81, "huang_rhys_factor": 7.8, "classical_barrier_to_nonradiative_capture_eV": 3.48, "emission_peak_if_radiative_eV": 2.97, "emission_width_at_300_K_eV": 0.56}}, "ground_state": {"method": "r²SCAN", "program": "our DFT code", "energy_above_hull_meV_per_atom": 0, "magnetic_order": "none"}, "notes_on_the_results": {"notes": ["Aligned by the mean electrostatic potential, HSE06's valence-band top lies 0.66 eV below r²SCAN's, and its conduction-band bottom 0.56 eV above r²SCAN's, whose gap is 3.07 eV with the supercell's settings. Unless it is said below, a deep level stays put while those edges move, so its depth changes by that edge's shift.", "The formation energies and levels are from single points in our DFT code with r²SCAN, at the same k-point, on the structures that VASP relaxed: the perfect cell's and the defect's at a charge of +2, and also as the trapped electron distorts it. The elements' energies are our DFT code's too, as the chemical potentials are. The structures, the spins, the orbitals that decide which states count, the band masses and the relaxation that follows a capture are VASP's. So are r²SCAN's own gap and band edges above, and the energy by which the perfect crystal traps a carrier, which therefore compares only roughly with the energies here.", "At the level (+2/+1) the electron is localised on and around one Ti (one with 6 O neighbours). Its energy is taken from the orbital that it fills, in the distorted cell with that orbital empty, since r²SCAN would spread it out, and moves with the conduction-band bottom from r²SCAN to HSE06. The level (+1/0) isn't given: a further electron may well be held like the one before it, but this method can't show how deeply. It isn't known whether the defect can turn negative.", "At a charge of +2, it has 8 O at 2.23 to 2.61 Å and 2 Ti at 2.49 to 2.63 Å. At a charge of +1 the defect has the localised electron. 40% of its orbital is on one Ti, with 35% on another Ti nearby. The first Ti's 6 bonds to O, of 1.87 to 2.11 Å, lengthen by between 0.01 and 0.07 Å.", "From its element at 0 K, whatever else that would form, it costs 2.98 eV less.", "At a charge of +1 the defect can capture a hole from the valence-band top, which frees 3.60 eV. The atoms then move, by 1.0 amu^½ Å in mass-weighted distance, and give 0.63 eV to phonons, so the emission peaks at 2.97 eV. Of that relaxation, 0.29 eV is the correction for the cell's size, mostly for the ions' polarisation beyond it. The motion and its forces are only those within the cell. By the forces that set off that motion, the phonons' mean energy is 81 meV, and so the Huang–Rhys factor is 7.8. That makes the band 0.53 eV wide at half its height in the cold, and 0.56 eV at 300 K. The two states' parabolas cross 3.5 eV up, which is the classical barrier to capture without light. Any error in HSE06's gap passes into these energies. Stiff modes rule the phonons' mean energy, so the Huang–Rhys factor is a lower bound. The hole is taken from its band's edge, though by this method it first traps itself in this crystal, by 0.72 eV, which would lower the zero-phonon line by as much. In our tests in GaN, this method's emission peaks were 0.15 to 0.9 eV too low.", "By this method an electron also traps itself in the perfect crystal, by 0.43 eV, so no more than the rest of its depth binds it to the defect.", "These numbers aren't settled, and are only for information. With the Fermi level at the valence-band top, the formation energy came out at 4.06 eV or less at a charge of 0. A bound isn't a run's energy, but that of the next charge with a weakly bound carrier added.", "O₂ is taken as no richer than at 1000 K and 1 bar, and all else is at 0 K. With the Fermi level less than 1.90 eV above the valence-band top its energy is below zero, so it would form until it had pushed the Fermi level back."]}, "run_times": {"this_property": ["Our DFT code, r²SCAN single point (32 atoms, 24 k-points): 18 s on 4 vCPUs (AMD EPYC).", "Our DFT code, HSE06 single point with band energies (32 atoms, 16 k-points, bands at 4 k-points): 3.1 min on 16 vCPUs (AMD EPYC).", "Our DFT code, r²SCAN single point with band energies (32 atoms, 54 k-points, bands at 4 k-points): 24 s on 4 vCPUs (AMD EPYC).", "Our DFT code, r²SCAN DFPT Γ-point phonons, permittivity and Born charges with their ground state (32 atoms, 24 k-points, further k-points of its own for the field's response): 92 s on 16 vCPUs (AMD EPYC).", "pydefect, finite-size charge corrections, 14 runs: 2 to 5 s each on 4 vCPUs, summing to 41 s.", "Our DFT code, r²SCAN single point, 3 runs (1 k-point): from 16 s (65 atoms, charged cell) to 18 s (64 atoms) on 4 vCPUs (Intel Xeon), summing to 52 s.", "Our DFT code, r²SCAN single point with band energies (32 atoms, 54 k-points, bands at 12 k-points): 58 s on 4 vCPUs (Intel Xeon).", "Its runs, timed or not, include those on the perfect crystal, and any on an element, but not those behind its hull of competing phases."]}}